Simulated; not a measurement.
{"step": "SiCl4* → SiCl3* + Cl*", "covered_by": "F*, 8 in the cell, or 5.1 a nm²", "face": "PtSi(011)", "about": "Part of a network of reactions for the thermal atomic layer deposition of PtSi on itself. The slab was cut from the crystal at rev-vdW-DF2's lattice (a = 5.657, b = 3.626, c = 5.967 Å), and is 8.2 Å thick, with its lowest 50% of atoms held and Si outermost. In rev-vdW-DF2 it had the lowest surface energy of 37 endings of 9 low-index faces that aren't polar, each in its smallest cell, at chemical potentials midway between those of the film's equilibria with its two neighbouring solids. In rev-vdW-DF2's tests of this slab with Cl, CO and an adatom, a finer k-mesh than the energies' moved an energy of adsorption by up to 0.02 eV (1.4%), and more held layers by 0.11 eV (9.7%), where the percentages are of those energies' mean size.", "method": "Plane-wave PAW DFT in our DFT code. rev-vdW-DF2 made the structures and vibrations, from starts that learned potentials proposed, and r²SCAN+rVV10, optB88-vdW and RPBE are single points on those structures. optB88-vdW is close kin to rev-vdW-DF2, so their agreement shows little. RPBE has no dispersion, so it binds large fragments too weakly, to the slab and to each other. A star marks what is adsorbed. Energies are electronic, with no zero-point energy unless they say so. PET-MAD ran with D3 dispersion. The slab is Pt48Si48, with its lowest 48 atoms held, in a cell of 1.58 nm² by 27.5 Å, with a dipole correction. Its k-mesh is 2×2 shifted for structures and 2×2 shifted for energies, which are extrapolated from a Gaussian smearing of 0.2 eV. Each energy had a search for lower electronic states. rev-vdW-DF2's also tested for a magnet, and the other methods have spin only where it found one. In a bond or a structure the slab's atoms are marked (s) and the layer's (l), and z is from the slab's highest atom under the layer alone. Atoms count as bonded within 1.22 times the sum of their covalent radii plus 0.1 Å, and hollows of different stacking aren't told apart. Wavenumbers are with the slab held still, so by the reduced mass the stretch of a bond to one of its atoms is too low, by up to about half where that atom is much the lighter. The layer is held still too, so the stretch of a heavy atom's bond to one of its light atoms can be several times too low. The layer's copies are spectators, and whatever the equation names is added to them. Every structure has that same count, which stay whole on the slab but are arranged anew, and its energy is taken against the layer alone, as its own search arranged it, which needn't be the lowest way. What is added can squeeze the spectators into the rest of a small cell, which can cost more than on a wide face at this coverage. Only a metal atom that is added, bare or in a complex, may bond to spectators, and not if one of its ligands is their like. Any other bond to one counts as another species, and so as another step. Whether such a layer would form, or last at a process's temperature, isn't tested here. Each reactant and product is at its lowest found, in a cell of its own with the whole layer. But SiCl4* was sought by landing the free molecule, so a lower form may lie behind a barrier. A path may pass through such a form, and the values still count from the given one.", "the_layer_alone_in_rev-vdW-DF2": {"copies_by_their_bonds": {"F to 1 Si": 8}}, "search": "The learned potential PET-MAD began 18 scans and 40 guesses with the bonds half made, tried tops in 80 further arrangements of the spectators, and refined the lowest. DFT tried 2 of its lowest paths, and a lower one may exist. Moves between sites, of the spectators too, are taken to be faster than the step.", "known_errors": ["Against 15 barriers of small molecules on Ru, Rh, Ir and NiAl, derived from measurements (three are those of functionals that match molecular beams, one of them RPBE), the mean absolute error was 0.41 eV (46% of the mean size) in rev-vdW-DF2, 0.50 (55%) in r²SCAN+rVV10, 0.35 (39%) in optB88-vdW and 0.16 (18%) in RPBE. On average rev-vdW-DF2 put the 7 from the gas 0.56 eV (77%) too low, the 5 splittings on the surface 0.29 eV (31%) too low and the 3 recombinations 0.28 eV (22%) too high. In rev-vdW-DF2, 29 differences between them of over 0.2 eV (0.87 on average) were 58% off, and 86% had the right sign. So rev-vdW-DF2 missed our pass mark (0.2 eV and 25%, with differences under 50% off and 85% right in sign). RPBE met it. Trends between faces are barely tested. No measured case had a halogen, a precursor or a large ligand, or was on Mo or a silicide.", "That check is of clean faces. Among spectators only two values were checked, water's binding among O on Ru and CO's barrier to burning among O on Rh (with 0.44 of a layer, against the measured 0.5), and the mean absolute error was 0.18 eV (20% of the mean size) in rev-vdW-DF2, 0.33 (37%) in r²SCAN+rVV10, 0.18 (21%) in optB88-vdW and 0.27 (30%) in RPBE. These are too few for a pass.", "A lower arrangement may exist. A fragment that is no step's reactant has seldom had such a start.", "Of 161 random states and tops on covered faces, a search twice as long from another seed found one lower by over 0.1 eV for 29 (18%), by 1.12 eV at most, and only a higher one for 25. It found one for 1 of the 2 that had none.", "In 14 random cases with no spin in the narrower cells, VASP's r²SCAN+rVV10 gave the saddles' heights over their two ends within 0.008 eV of this program's on average (1.0% of their mean size), and 0.04 eV at worst."], "outcome": "The top is a saddle that was converged on DFT's forces, with a negative curvature along its mode. DFT relaxations from its two sides gave the structures before and after it. Those could stop at 0.05 eV/Å, so either may be a shelf and no true minimum.", "top_above_the_reactants_eV": {"covered": {"rev-vdW-DF2": 1.94, "r²SCAN+rVV10": 2.13, "optB88-vdW": 1.88, "RPBE": 2.45, "range": "0.57 eV, 27% of their mean size (0.25 eV without RPBE)"}, "clean": {"rev-vdW-DF2": 0.52, "r²SCAN+rVV10": 0.56, "optB88-vdW": 0.54, "RPBE": 0.79}}, "top_above_the_free_molecule_eV": {"covered": {"rev-vdW-DF2": 1.59, "r²SCAN+rVV10": 1.68, "optB88-vdW": 1.38, "RPBE": 2.77, "range": "1.39 eV, 75% of their mean size (0.30 eV without RPBE)", "signs": "agree"}, "clean": {"rev-vdW-DF2": 0.13, "r²SCAN+rVV10": 0.12, "optB88-vdW": 0.04, "RPBE": 1.03}}, "rise_of_the_top_from_the_clean_face_eV": {"rev-vdW-DF2": 1.45, "r²SCAN+rVV10": 1.57, "optB88-vdW": 1.34, "RPBE": 1.74, "range": "0.40 eV, 26% of their mean size (0.23 eV without RPBE)", "signs": "agree"}, "rates": {"about": "By transition-state theory, at kT/h over the highest in free energy of the top and the two sides, with no tunnelling, diffusion or count of equivalent paths. Where two fragments meet, a constant is per site, and is to be multiplied by both coverages. The adsorbate's atoms vibrate harmonically on a rigid slab, with imaginary modes and those under 50 cm⁻¹ raised to that, which understates the entropy of what is loosely bound. They leave out the layer's own vibrations and the entropy of its arrangements. The products apart have no energy here, so no rise to them is counted.", "°C": [200, 300, 400], "forward": {"rev-vdW-DF2_zero_point_change_to_the_top_eV": -0.02, "rev-vdW-DF2_prefactor_over_the_top_at_300_°C_per_s": "1.3e+12", "log10_rate_constant_per_s": {"rev-vdW-DF2": [-8.3, -4.7, -2.2], "r²SCAN+rVV10": [-10.3, -6.3, -3.6], "optB88-vdW": [-7.7, -4.2, -1.8], "RPBE": [-13.8, -9.2, -6.0], "range": [6.1, 5.0, 4.2], "range_without_RPBE": [2.6, 2.1, 1.8]}}, "from_the_gas": {"about": "Of an ideal gas that is trapped at every collision, and then either leaves or takes this step, on 15 sites a nm². It assumes a free way to where the path begins, which may be a ready hole in the layer, so the real chance may be orders of magnitude lower.", "collisions_per_site_and_s_at_10_Pa": [6200.0, 5600.0, 5200.0], "log10_chance_per_collision_if_the_way_in_is_free": {"rev-vdW-DF2": [-20.9, -17.8, -15.5], "r²SCAN+rVV10": [-21.9, -18.6, -16.2], "optB88-vdW": [-18.7, -15.9, -14.0], "RPBE": [-33.5, -28.2, -24.4], "range": [14.8, 12.3, 10.4], "range_without_RPBE": [3.2, 2.7, 2.2]}}}, "in_rev-vdW-DF2": {"apart": {"SiCl4*": "it lies clear of the slab", "Cl*": "Cl to 1 Si"}, "along_the_path": {"before": {"eV_against_the_top_on_the_structures_mesh": -0.69, "parting_Cl1–Si2_Å": 2.03, "bonded": "no bond to the slab"}, "top": {"eV_against_the_top_on_the_structures_mesh": 0.0, "parting_Cl1–Si2_Å": 2.17, "bonded": "Si to 1 Si"}, "after": {"eV_against_the_top_on_the_structures_mesh": -0.52, "parting_Cl1–Si2_Å": 3.39, "bonded": "Cl to 2 Pt; Si to 1 Si"}}, "at_the_top": {"bonds_to_the_slab_Å": {"Si2–Si(s)": [2.67]}, "own_bonds_Å": {"Cl1–Si2": 2.17, "Si2–Cl3": 2.09, "Si2–Cl4": 2.08, "Si2–Cl5": 2.08}, "bader_charge_e": -0.11, "bader_charges_e": {"Cl1": -0.61, "Si2": 2.56, "Cl3": -0.68, "Cl4": -0.69, "Cl5": -0.7}, "work_function_eV": {"the_layer_alone": 6.17, "with_it": 6.3}, "wavenumbers_cm-1": "88i 23 32 40 64 80 127 138 187 209 219 313 458 483 531", "to_the_nearest_spectators_Å": ["Cl1–F(l) 3.18", "Cl1–F(l) 3.26", "Cl4–F(l) 3.46"], "structure_Å": "Cl1 0.00 0.00 1.88; Si2 0.08 2.02 2.67; Cl3 -1.65 3.16 2.90; Cl4 1.91 2.98 2.42; Cl5 0.29 1.37 4.63; Si(s) -0.41 2.66 0.13; F(l) 1.61 -2.72 1.52; F(l) -3.24 0.17 1.53; F(l) 5.25 3.12 1.54"}}, "notes": ["In RPBE the reactant lies above the free molecule at this structure, so barriers and rates from that state mean little there."], "notes_on_the_results": {"doubts": ["Cl*, with the layer, moves an atom of the slab by about 1.63 Å, so it doesn't simply lie on the face as that was cut.", "The top, with the layer, moves an atom of the slab by about 0.8 Å, so it doesn't simply lie on the face as that was cut."]}, "run_times": ["a search for a fragment's layers with the learned potential PET-MAD (120 atoms): 4,439 s on 16 vCPUs (AMD EPYC).", "anneals by molecular dynamics, and relaxations with a learned potential, and not DFT (104 atoms): 102 s on one shared H100.", "relaxations with a learned potential, and not DFT (104 atoms): 1 s on one shared H100.", "rev-vdW-DF2 relaxation of a slab in our DFT code, 3 runs (104 atoms): 81 to 128 s each on 16 vCPUs (AMD EPYC).", "rev-vdW-DF2 single point on a slab in our DFT code, with a search for lower electronic states, 4 runs (104 to 109 atoms): 37 to 503 s each on 16 vCPUs (AMD EPYC, Intel Xeon).", "a search for a fragment's poses with the learned potential PET-MAD (101 atoms): 627 s on 16 vCPUs (Intel Xeon).", "a search for a step's saddles with the learned potential PET-MAD, 2 runs (101 to 109 atoms): 2,055 to 4,281 s each on 16 vCPUs (AMD EPYC, Intel Xeon).", "a search for a fragment's poses among spectators with the learned potential PET-MAD (109 atoms): 853 s on 16 vCPUs (Intel Xeon).", "rev-vdW-DF2 search for a saddle and its ends in our DFT code, with the learned potential PET-MAD choosing the steps (109 atoms): 1,427 s on 16 vCPUs (Intel Xeon).", "r²SCAN+rVV10 single point on a slab in our DFT code, with a search for lower electronic states, 2 runs (104 to 109 atoms): 185 to 274 s each on 16 vCPUs (AMD EPYC, Intel Xeon).", "optB88-vdW single point on a slab in our DFT code, with a search for lower electronic states, 2 runs (104 to 109 atoms): 48 to 97 s each on 16 vCPUs (AMD EPYC, Intel Xeon).", "RPBE single point on a slab in our DFT code, with a search for lower electronic states, 2 runs (104 to 109 atoms): 48 to 62 s each on 16 vCPUs (Intel Xeon).", "rev-vdW-DF2 force constants of an adsorbate by finite differences in our DFT code (109 atoms): 1,107 s on 16 vCPUs (Intel Xeon)."]}